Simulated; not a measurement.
{"formula": "Cu3NbSe2S2", "space_group": "Cmm2", "property": "refractive index and optical absorption", "method": {"name": "r²SCAN by independent particles, moved to HSE06's gap, without excitons, local fields, phonons or spin–orbit coupling", "program": "dft", "known_error": "In our tests on 54 crystals with direct gaps over 1.2 eV, it missed the refractive index measured below the gap by 3% on average, while Abbe numbers were about a quarter too high, and absorption near the edge was often only half the measured."}, "notes": ["The onsets share the error of HSE06's gap. In our tests on nine compounds of Cu with an early transition metal, HSE06 was usually too wide, by 0.3 eV on average, and in two such oxides of Ag it was within 0.25.", "Coordinates of k are in the reciprocal axes of the conventional cell.", "The remaining notes are on the crystal's structure and ground state.", "r²SCAN puts Cu's and Ag's filled d levels too high, so such a compound's gap is typically 0.6 to 1.1 eV too narrow, and can close."], "caution": "Some of these results are doubtful; see the notes after them.", "values": {"refractive_index_at_long_wavelengths": 2.63, "electronic_permittivity": 6.9, "refractive_index_at_589_nm": 2.87, "refractive_index_at_589_nm_by_polarisation": {"along a": 2.92, "along b": 2.84, "along c": 2.86}, "birefringence_at_long_wavelengths": 0.058, "birefringence_at_589_nm": 0.079, "abbe_number": null, "onset_of_direct_absorption_at_1_per_μm_eV": 2.94, "onset_above_band_gap_eV": 0.62, "onset_of_direct_absorption_at_10_per_μm_eV": 3.1, "direct_absorption_at_589_nm_per_μm": 0, "efficiency_of_an_ideal_solar_cell_0.5_μm_thick_by_direct_absorption_percent": 4.2}, "structure": {"cell": {"a": 7.763, "b": 8.004, "c": 5.568}, "sites": [["Cu", "2a", 0, 0, 0], ["Cu", "4c", 0.25, 0.25, 0.4815], ["Nb", "2a", 0, 0, 0.4952], ["Se", "4d", 0.2585, 0, 0.7445], ["S", "4e", 0, 0.2344, 0.2519]], "relaxed_in": "r²SCAN", "starting_structure": "a calculated one from the Materials Project"}, "ground_state": {"method": "r²SCAN", "program": "dft", "energy_above_hull_meV_per_atom": 0, "magnetic_order": "none"}, "notes_on_the_results": {"notes": ["Every transition is moved up by 0.78 eV, which makes the least direct gap 2.84 eV, as in HSE06. The band gap in HSE06 is 2.32 eV, and without phonons nothing is absorbed between the two.", "The transition across r²SCAN's least direct gap, at the zone-boundary point k = (0, 0, 0.5), is weak: its Kane energy 2|p|²/m is 0.05 eV, as a mean over polarisations (0.00 along a, 0.14 along b and 0.00 along c). The first transition at that point whose mean Kane energy is 1 eV or more lies 0.83 eV higher.", "The polarisations' onsets lie close together: their spread, from where one reaches 1 per μm to where all do, is 0.04 eV.", "Up to 10 eV, the mean ε₂, smoothed, has peaks of 9.1 at 3.6 eV, 12 at 4.4 eV, 7.5 at 7.0 eV and 5.8 at 8.3 eV.", "The mean index rises by 0.2536 from 656 to 486 nm, for an Abbe number of 7.4, which doesn't count, since with phonons the crystal would absorb some of that light across its indirect gap.", "Sunlight (AM1.5G) offers 8.7 mA/cm² above the band gap of 2.32 eV, of which a film 500 nm thick on a mirror, with no reflection at its front, absorbs 2.3 by direct transitions. With only the radiative loss of a perfect absorber with that gap, a film's efficiency would be 4.2%. With so indirect a gap a real film also absorbs with a phonon's help, as silicon does, and could be far more efficient."]}, "run_times": {"this_property": ["HSE06 single point with band energies (8 atoms, 54 k-points, bands at 8 k-points): 26 s on 16 vCPUs (AMD EPYC).", "r²SCAN single point with independent-particle optics, 2 runs (8 atoms, 96 k-points): 21 s (1 k-point for the optics, 19 empty bands) and 3.1 min (39 empty bands) on 4 vCPUs (AMD EPYC).", "Together these used 21 vCPU-minutes."]}}